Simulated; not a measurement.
{"formula": "NaGdPd2F8", "space_group": "I422", "property": "Bader charges", "method": {"name": "r²SCAN, with Bader's analysis of the density", "program": "our DFT code", "known_error": "In our tests on over 100 crystals, our DFT code's and VASP's mean charges of an element differed by 0.01 e in the median, and by about 0.3 e at most, in perchlorates, where our DFT code's match a calculation with all the electrons."}, "notes": ["A Bader charge is not an oxidation state: in a salt it's usually smaller, and in an alloy it also counts how the atoms share the space.", "Our own script averages the atoms' charges, and gives any maximum of the density on a bond between two like atoms of a non-metal or metalloid to those atoms.", "The remaining notes are on the crystal's structure and ground state.", "The gap of a halide in r²SCAN is typically 25 to 35% too narrow, by our tests.", "r²SCAN can choose the wrong magnetic order, or give one to a crystal that really has none."], "caution": "The crystal's structure or ground state is in some doubt; see the notes after the results.", "values": {"mean_charges_e": {"Na": 0.92, "Gd": 2.38, "Pd": 1.18, "F": -0.71}, "mean_basin_volumes_Å3": {"Na": 8.3, "Gd": 13.9, "Pd": 16.4, "F": 13.2}}, "structure": {"cell": {"a": 5.535, "c": 10.557}, "sites": [["Na", "2a", 0, 0, 0], ["Gd", "2b", 0, 0, 0.5], ["Pd", "4d", 0, 0.5, 0.25], ["F", "16k", 0.1691, 0.3162, 0.6145]], "relaxed_in": "r²SCAN", "starting_structure": "a calculated one, made by putting other elements into a structure from the Materials Project or the Crystallography Open Database and relaxing it with the learned potential PET-OMat"}, "ground_state": {"method": "r²SCAN", "program": "our DFT code", "energy_above_hull_meV_per_atom": 27, "magnetic_order": "ferromagnetic", "kind_of_order_is_decided_in_this_method": false}, "notes_on_the_results": {"notes": ["The remaining notes are on the crystal's structure and ground state.", "The magnetic order is undecided, since the lowest states are too close to rank with confidence."]}, "run_times": {"this_property": ["Our DFT code, r²SCAN single point with Bader charges (12 atoms, 256 k-points, spin-polarised): 2.8 min on 4 vCPUs (Intel Xeon)."]}}